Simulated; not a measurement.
{"formula": "MnPuO4(OH)2", "space_group": "Cm", "property": "orbital make-up of the electronic states", "method": {"name": "r²SCAN+U (U = 1.7 eV on Mn and 1 eV on Pu), with Löwdin's projections of the states", "program": "dft", "known_error": "We haven't tested it with a U on an f shell, and without a U another choice of orbitals often changes a share by 10 to 60% of itself, and typically moves a centre by 0.1 eV, or by 0.3 for an early metal's d and 0.7 for a metal's p."}, "notes": ["The DFT code projects the states on free atoms' orbitals, made orthogonal by Löwdin's method, and our own script averages over energy, so counts and shares are approximate.", "A shell's centre is the mean energy of the middle 80% of its filled states, over all its element's atoms, and its marks are the means around their 10% and 90% points. Its count includes its share of the bonds, so a formally empty shell has one too.", "What a shell has below the lowest energy that is counted, as in the 2s bands of N, O and F, is left out, so its count can be short.", "Energies are from the valence-band top, and states are counted down to −12 eV. A shell may have gaps between its marks, so its centre is a mean and needn't be a level. Weight in a distant band can pull a mark far out, and the centre too.", "The U lowers the filled states of the shell that it acts on and raises the empty ones, so these figures depend on its size.", "In reality the 5f states of Pu are much changed by spin–orbit coupling and by correlation, which are left out, so their figures are only a rough guide.", "The shares of the highest filled and the lowest empty state are means over any states that are degenerate with them. Those within 0.3 eV can differ, since a flatter band nearby can outweigh that state.", "The rest of the states lies in shells that aren't named, such as most elements' outer s, or in no orbital, as between the atoms. Most metals' empty p shells aren't projected on, so their neighbours' counts and shares take in part of that weight.", "The d shell of Pu is wide enough to take in part of the neighbours' states, so its weight in the filled states can be too high.", "The remaining notes are on the crystal's structure and ground state.", "In our tests on oxides, the gap in r²SCAN with a U missed measured ones by 0.5 eV on average, and was about as often too wide as too narrow.", "r²SCAN+U can choose the wrong magnetic order, or give one to a crystal that really has none."], "caution": "The crystal's structure or ground state is in some doubt; see the notes after the results.", "structure": {"cell": {"a": 8.939, "b": 5.68, "c": 5.183, "beta": 120.87}, "sites": [["Mn", "2a", 0, 0, 0], ["Pu", "2a", 0.4983, 0, 0.4719], ["O", "2a", 0.2805, 0, 0.4062], ["O", "2a", 0.72, 0, 0.561], ["O", "4b", 0.0836, 0.2357, 0.8351], ["O", "4b", 0.4207, 0.2634, 0.151], ["H", "4b", 0.2146, 0.2412, 0.9542]], "relaxed_in": "r²SCAN+U (U = 1.7 eV on Mn and 1 eV on Pu)", "starting_structure": "a calculated one from the Alexandria database"}, "values": {"filled_shells": {"Mn 3d": {"electrons_per_atom": 4.8, "centre_eV": -3.32, "lower_mark_eV": -5.2, "upper_mark_eV": -0.8}, "Pu 6d": {"electrons_per_atom": 1.6, "centre_eV": -3.8, "lower_mark_eV": -6.0, "upper_mark_eV": -2.0}, "Pu 5f": {"electrons_per_atom": 4.7, "centre_eV": -2.41, "lower_mark_eV": -4.0, "upper_mark_eV": -1.2}, "O 2p": {"electrons_per_atom": 4.6, "centre_eV": -2.95, "lower_mark_eV": -5.7, "upper_mark_eV": -0.8}, "H 1s": {"electrons_per_atom": 0.3, "centre_eV": -6.15, "lower_mark_eV": -6.7, "upper_mark_eV": -3.3}}, "shares_within_0.3_eV_of_the_valence_band_top_percent": {"O 2p": 71, "Mn 3d": 18, "Pu 5f": 7, "the rest": 4}, "shares_within_0.3_eV_of_the_conduction_band_bottom_percent": {"Pu 5f": 73, "Mn 3d": 13, "O 2p": 10, "the rest": 4}, "shares_of_the_highest_filled_state_percent": {"O 2p": 60, "Mn 3d": 32, "Pu 5f": 2, "Pu 6d": 1, "the rest": 5}, "shares_of_the_lowest_empty_state_percent": {"Pu 5f": 73, "Mn 3d": 16, "O 2p": 7, "the rest": 4}, "other_spins_edge_below_the_valence_band_top_eV": 0.34, "other_spins_edge_above_the_conduction_band_bottom_eV": 0.76, "top_and_bottom_have_opposite_spins": false}, "ground_state": {"method": "r²SCAN+U", "program": "dft", "energy_above_hull_meV_per_atom": 187, "magnetic_order": "ferromagnetic"}, "notes_on_the_results": {"notes": ["The remaining notes are on the crystal's structure and ground state.", "The ground state's moments on plutonium are the spins alone, without the orbital moments that spin–orbit coupling brings. The real moments on plutonium, and their order, may be quite different, or they may vanish.", "The gap depends on the magnetic order: on the k-points of the final runs in r²SCAN+U, an order with opposed spins at +13.5 meV per Mn or Pu atom has a gap about 0.5 eV wider than the given order's.", "The electrons with a U may settle in several states, and this is the lowest that a search found in this cell."]}, "run_times": {"this_property": ["r²SCAN+U single point with density of states (10 atoms, 7×7×7 k-mesh, 1,872-point k-mesh for the density of states, spin-polarised): 1.8 min on 16 vCPUs (Intel Xeon)."]}}